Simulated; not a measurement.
{"formula": "BaLaAuSe3", "space_group": "P2_1/m", "property": "spin–orbit splittings at the band edges", "method": {"name": "r²SCAN with spin–orbit coupling", "program": "dft", "known_error": "In our tests on 11 semiconductors with no atom heavier than tellurium, r²SCAN's split-off energies were typically 5% under the measured ones (in Carrier and Wei, arXiv:cond-mat/0403409), while its gaps are usually too narrow, and its spin splittings have had only one test against measurement (Sakano et al., arXiv:1205.3005)."}, "notes": ["The bands, and so the gap, were made self-consistent with spin–orbit coupling, with no atom moved.", "The crystal has an inversion, which with time reversal keeps every level twofold, so no band's spins are split.", "Coordinates of k are in the reciprocal axes of the conventional cell."], "caution": "The crystal's structure or ground state is in some doubt; see the notes after the results.", "values": {"r²SCAN_gap_without_the_coupling_eV": 1.02, "r²SCAN_gap_with_the_coupling_eV": 0.98, "valence_top_at": "Γ", "conduction_bottom_at": "zone-boundary point k = (0, 0, 0.5)", "valence_spin_splitting_meV": 0, "valence_spin_splitting_coefficient_α_eV_Å": 0, "conduction_spin_splitting_meV": 0, "conduction_spin_splitting_coefficient_α_eV_Å": 0}, "structure": {"cell": {"a": 8.909, "b": 4.311, "c": 9.506, "beta": 103.89}, "sites": [["Ba", "2e", 0.1907, 0.25, 0.2395], ["La", "2e", 0.6766, 0.25, 0.1694], ["Au", "2e", 0.0975, 0.25, 0.5863], ["Se", "2e", 0.0977, 0.25, 0.8658], ["Se", "2e", 0.5629, 0.25, 0.8409], ["Se", "2e", 0.7598, 0.25, 0.4899]], "relaxed_in": "r²SCAN+rVV10", "starting_structure": "a calculated one from the Open Quantum Materials Database"}, "ground_state": {"method": "r²SCAN+rVV10", "program": "dft", "energy_above_hull_meV_per_atom": 53, "magnetic_order": "none"}, "notes_on_the_results": {"notes": ["Without the coupling, neither edge is a threefold level that lies clear of the other bands, so no split-off energy is given.", "The remaining notes are on the crystal's structure and ground state.", "The crystal's relaxation moved far from the starting structure.", "Another structure of this formula, one built by analogy with a form of BaGdAuSe₃, in space group Cmcm, lies 44 meV per atom below the crystal.", "At its size, the gap in r²SCAN+rVV10 is typically 20 to 40% too narrow, by our tests, and can be under half the real one."]}, "run_times": {"this_property": ["r²SCAN single point, 2 runs (12 atoms): 21 s (24 k-points) and 49 s (100 k-points) on 4 vCPUs (Intel Xeon).", "r²SCAN single point with band energies (12 atoms, 24 k-points, bands at 84 k-points): 18 s on 16 vCPUs (Intel Xeon).", "r²SCAN single point with band energies (12 atoms, 24 k-points, bands at 22 k-points): 37 s on 4 vCPUs (Intel Xeon).", "r²SCAN+SOC single point with band energies (12 atoms, 24 k-points, with a search for the band edges over many further k-points): 47 s on 16 vCPUs (Intel Xeon).", "Together these used 24 vCPU-minutes."]}}